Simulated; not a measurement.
{"formula": "SrCuF4", "space_group": "Cmc2_1", "property": "spontaneous polarisation and its reversal", "method": {"name": "r²SCAN, by the Berry phase along a path from a relaxed non-polar structure, at 0 K", "program": "The DFT code, with our own scripts for that structure, the path, the branch and the barrier", "known_error": "In our tests on 22 ferroelectric phases, the polarisation at 0 K was typically 28% from the one measured at finite temperature and usually too high, by half or more in all five with barriers under 5 meV per atom. At worst it was 6.6 times the measured one in SrBi₂Ta₂O₉ and 3.5 times in Sn₂P₂S₆, or 1.9 and 2.3 times other published values, which we took up only after seeing those misses. No measurement tests the barrier or the field."}, "notes": ["The polarisation is the change from the reference, a non-polar structure halfway to the reversed crystal, on the one branch that the Berry phase follows over 7 points of a path from there to the crystal, which are interpolated and not relaxed. It is the charge that this route carries, and one that moves other atoms, or turns whole molecules, can give another size or the opposite sign.", "The reference was relaxed with its symmetry held, and is given with its own axes, origin and order of sites.", "The shifts of the crystal's sites run from the reference to the crystal, and are measured from the mean of the F atoms.", "The reference is the top of the path. Another route could be easier.", "The ideal field comes from the path's steepest slope of the energy against the polarisation, with the whole crystal turning over at once. Real crystals switch at far lower fields, by moving the walls between domains, if they don't break down first.", "Of six far references that were found, DFT was given only the two that a learned potential, PET-OMat, chose after relaxing each itself. No value here is the potential's.", "References were sought only in the cell of the crystal's magnetic order. An antipolar order that needs a larger cell wasn't tried, and could lie far lower, even below the crystal.", "Beside a near reference, a far one is taken for the top of the polar well only where a firm path with a low barrier leads to it.", "The remaining notes are on the crystal's structure and ground state.", "r²SCAN can choose the wrong magnetic order, or give one to a crystal that really has none."], "caution": "Some of these results are doubtful; see the notes after them.", "values": {"spontaneous_polarisation_μC_per_cm2": 11.3, "switching_barrier_upper_bound_meV_per_atom": 19.3, "polar_well_depth_upper_bound_meV_per_atom": 19.3, "ideal_switching_field_upper_bound_MV_per_cm": 32.1, "its_components_along_the_axes_μC_per_cm2": {"c": 11.3}, "quanta_between_branches_μC_per_cm2": {"c": 56.8}, "shifts_along_the_polarisation_Å": {"Sr": -0.03, "Cu": 0.31, "F1": 0.47, "F2": 0.0, "F3": -0.07, "F4": -0.4}, "reference_band_gap_eV": 1.4, "reference_energy_above_the_crystal_meV_per_atom": 19.3, "reference_structure": {"space_group": "Cmcm", "cell": {"a": 3.849, "b": 14.947, "c": 5.632}, "sites": [["Sr", "4c", 0, 0.1653, 0.25], ["Cu", "4c", 0, 0.4179, 0.25], ["F", "4c", 0, 0.543, 0.25], ["F", "4c", 0, 0.9154, 0.25], ["F", "8f", 0, 0.3124, 0.0193]]}}, "structure": {"cell": {"a": 3.912, "b": 14.409, "c": 5.801}, "sites": [["Sr", "4a", 0, 0.1611, 0], ["Cu", "4a", 0, 0.4172, 0.0581], ["F", "4a", 0, 0.0812, 0.5852], ["F", "4a", 0, 0.3053, 0.2346], ["F", "4a", 0, 0.3242, 0.7627], ["F", "4a", 0, 0.4635, 0.4361]], "relaxed_in": "r²SCAN", "starting_structure": "a calculated one from the Open Quantum Materials Database"}, "ground_state": {"method": "r²SCAN", "program": "dft", "energy_above_hull_meV_per_atom": 42, "magnetic_order": "antiferromagnetic"}, "notes_on_the_results": {"notes": ["The path has a gap at every point that was calculated.", "The search went on to far references, which take a large shear, or a shift of over 1.2 Å for some atom or 0.56 Å as a root mean square. Their paths' values are printed only for comparison, since a real crystal may well not switch by so long a route.", "A far one, in space group C222_1, lies 109 meV per atom above the crystal. Its unrelaxed path's barrier is 164 meV per atom, and it carries 2.9 μC/cm².", "A far one, in space group P2_1/c, lies 5.2 meV per atom above the crystal. Its unrelaxed path's barrier is 236 meV per atom, and it carries 68.1 μC/cm².", "The remaining notes are on the crystal's structure and ground state.", "The crystal's relaxation moved far from the starting structure.", "The crystal lies 42 meV per atom above another structure of this formula, a measured one (COD 1534089) in space group I4/mcm.", "Without a U, the gap in r²SCAN of a compound with moments on an open d shell can be several times too narrow."]}, "run_times": {"this_property": ["r²SCAN relaxation, 5 runs (24 atoms, spin-polarised): from 9 s (24 k-points, 2 steps) to 28 s (36 k-points, 9 steps) on 16 vCPUs, summing to 85 s.", "r²SCAN single point, 3 runs (24 atoms, 120 k-points, spin-polarised): 13 to 28 s each on 16 vCPUs (AMD EPYC), summing to 55 s.", "r²SCAN single point with band energies, 8 runs (24 atoms, 120 k-points, spin-polarised): from 22 s (bands at 11 k-points) to 57 s (bands at 42 k-points) on 16 vCPUs (AMD EPYC), summing to 4.8 min.", "r²SCAN single point with Berry-phase polarisation, 27 runs (24 atoms, 80 k-points, spin-polarised): 10 to 88 s each on 16 vCPUs, summing to 12 min.", "The learned potential PET-OMat, screening of polarisation-switching paths (24 atoms, 6 paths): 31 s on 4 vCPUs (Intel Xeon).", "Together these used 5.1 vCPU-hours."]}}